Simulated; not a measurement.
{"title": "Selective deposition: MoCl₅ [molybdenum pentachloride] on a layer of the inhibitor phenol on bare W(110)", "layer": {"each_molecule_binds_by": "phenol → C₆H₅O* + ½ H₂", "molecules_in_the_full_cell": 4, "molecules_per_nm2": 2.7, "note": "The layer is taken as given here, whether or not it would form and last at a process's temperature."}, "notation": "A star marks what is bound to the surface, and an inhibitor's group is written as its formula in square brackets.", "series": [{"series": "Selective deposition: MoCl₅ [molybdenum pentachloride] on a layer of phenol on each surface", "what_changes": "the surface"}, {"series": "Selective deposition: each precursor on a layer of phenol on bare W(110)", "what_changes": "the precursor"}, {"series": "Selective deposition: MoCl₅ [molybdenum pentachloride] on a layer of each inhibitor on bare W(110)", "what_changes": "the inhibitor"}], "method": {"slab": "The slab was cut from the bulk crystal, with 4 atomic layers. The lowest 2 are held at the bulk's places. Its pattern was then repeated in a wider cell. Learned potentials proposed the layer's packing. For this record DFT relaxed all but the 42 held atoms of the slab's 132 (W₈₄C₂₄H₂₀O₄), in a periodic cell of 12.94 by 12.94 Å at 118° (1.48 nm²) that is 27.5 Å high. Those atoms and that height are the full layer's.", "dft": "Plane-wave PAW DFT, with a cutoff of 540 eV (around which the plane waves fade out), a 2×2 mesh of k-points shifted from Γ by 0.5 and 0.5 of a step, Gaussian smearing of 0.2 eV and a dipole correction. Each gas is one molecule in a box, at the same cutoff. Structures were converged on r²SCAN+rVV10's own forces, to 0.05 eV/Å, or at worst 0.1, unless a doubt says otherwise, by our optimiser, in which a learned potential only chooses the next point. Each energy is then a single point with a search for lower electronic states, magnetic ones included. The values in optB88-vdW and rev-vdW-DF2 are such single points on r²SCAN+rVV10's structures, and not those methods' own minima or saddles.", "search": "The structures were proposed by the potential PET-MAD (PET-MAD-S 1.6, learned from r²SCAN without spin), with D3(BJ) added. For binding, the whole precursor was dropped on the layer from up to 32 starts, and the lowest were briefly annealed with the layer. A reaction's own start counts as bound too, unless the potential's way in to it has a hump that would hinder it. A lower start behind such a hump is noted, or listed as a reaction if it binds by over 1.8 eV. Each search's energies count from the lowest, in DFT, of a few forms of the layer alone, among them any lower one that it had itself made. These reactions were searched, unless a note says otherwise: the sort that is fastest on the clean face and up to two others, at the roomiest places that the layer leaves, and the likeliest of a few sorts of attack on the inhibitor. For each, the precursor was lowered into the layer from up to 32 starts, held with its bonds half made, and annealed. The lowest structures were climbed to saddles, or scanned along those bonds. Where the top was low, the precursor was also drawn back out by stages, to look for a higher point on its way in. DFT then converged the best path's top and its products, but didn't follow the path between them. A saddle has a negative curvature in DFT along the reacting bonds, and may have soft unstable motions besides. Where none was reached, the top is a structure that springs held, without the springs' energy, which can lie above or below the true saddle. Where the way in has a top too, the values are for the one whose free energy at 500 K is estimated to be higher, and each rate takes whichever is higher by its own method and temperature. A second learned potential also annealed some of the best structures, and its structure is used where DFT found that clearly lower. A lower pose or path, or another reaction altogether, may exist.", "warnings": "The optimiser's points go through the program's interface for dynamics, which can warn of a trajectory's energy whenever the search jumps to an unrelated structure. A real change of electronic state at a given structure shows against its single point, and is then listed as a doubt.", "states": "All of these are r²SCAN+rVV10's, unless a key names another method. An atom's number is its place in the cell, and a bonded neighbour is any atom within about 1.3 times the sum of the covalent radii, which at a saddle can be a mere contact. Energies count from the surface before the step, with any arriving gas far away. Atoms' moments are Hirshfeld's. The dipole is the whole cell's, and is positive where its positive end is on top. The room above a site is the mean distance to the inhibitors' nearest heavy atom from points 1.5, 3 and 4.5 Å above it, each counted up to 6 Å. Positions are those of the precursor and the atoms that hold it, with the vacuum along +z.", "rates": "Rates are by transition-state theory, from each named method's energies on r²SCAN+rVV10's structures, with a value for each temperature. The spread is the range of the methods' logarithms. rev-vdW-DF2 and optB88-vdW are close kin, so their agreement shows little. Gases are ideal, with their translation, rigid rotation, symmetry number and spin. Vibrations from the clean face are r²SCAN+rVV10's harmonic ones for the same sort of state without the inhibitor, so they leave out any entropy that crowding takes. Estimated vibrations come from a rule of ours, which turns a gas's rigid motions into soft vibrations and is fitted to calculated ones, so their prefactors are only typical ones. On 919 calculated states, most of them outside that fit, it misses the free energy's thermal part by 12% on average (about 13-fold in a rate at 280 °C), and by far more with bulky ligands, so it's shifted to match a like calculated state where there is one. Every site is taken to cover 0.2 nm², to match the calculated one, to ignore its neighbours and to trap each molecule that strikes it while it's empty. Desorption follows from that by detailed balance. “At once” marks a constant over kT/h, about 10¹³ s⁻¹, where this theory fails and no spread is given. A reaction's rate is how fast an unreacted site is converted for good, if that were its only reaction. A product can fall back until its by-product leaves, or until a further step uses it up, which is assumed to take a second. Only the time that a site spends unreacted is counted, so a rate can exceed that step's. A reaction with no barrier, whose product lies below the bound molecule, is taken straight from the gas, with no wait as that molecule, so its rate is an upper limit. The rate includes the wait for a molecule, so it can't exceed the collisions, and methods that all reach that limit may still differ on the barrier. Tunnelling, other conformers and a weakly bound molecule's free gliding are left out, so the spread isn't the whole error. These are single steps on an ideal face, and not rates of growth."}, "known_errors": ["This method's transition states missed our check against measurements: r²SCAN+rVV10 put 18 of 19, mostly of small molecules on silicon and metals, lower against the gas than experiments do, and was off by 0.38 eV on average (76% of their mean size, or 3.7 decades in a rate at 250 °C), and rev-vdW-DF2 by 0.30 eV (59%). A second check judged r²SCAN+rVV10's mean errors by pass marks that we fixed beforehand. Its measurements are mostly of small molecules, and its desorptions mostly of weakly bound ones, near 200 K. The 55 free-energy barriers to desorption from metals were 22% off, mostly too high, which passes, but is no better than guessing one value for all (rev-vdW-DF2 was 30% off, mostly too low, and misses). Without Au and Ag r²SCAN+rVV10's error is 32%, which would miss. The 31 on bare oxides and graphite were 18% off, which passes (rev-vdW-DF2 was 29% off, and misses). The 20 prefactors of desorption were 1.5 decades off, mostly too high, which only just passes, but is no better than guessing one value for all. The 16 free-energy barriers to a first reaction on metals were 26% off, mostly too low, which misses (rev-vdW-DF2 was 26% off, mostly too low, and misses). The 14 free-energy barriers to a layer's decomposition on metals were 51% off, mostly too high, which misses, and is no better than guessing one value for all (rev-vdW-DF2 was 50% off, and misses). The worst was four times too high, in a perfect layer that left its fragments no free site, and 3 more layers gave no value. The 10 chances that a precursor reacts at a collision were 4.2 decades off, too high in 8, which misses, and is no better than guessing one value for all (rev-vdW-DF2 was 4.0 decades off, too high in 8, and misses). About half of those references are our estimates from the dose that saturates a face, whereas the calculation is for its best site. The 12 chances that H₂ or CH₄ reacts at a collision with a metal were 1.6 decades off, too high in 12, which passes (rev-vdW-DF2 was 1.0 decades off, too high in 10, and passes). The 43 full layers' densities were 27% off, which misses. On metals the outcome was right for 42 of 43 molecules that react on heating, and 18 of 27 that leave whole, which misses. Another 5 of its slowest cases hadn't ended. No rate was checked for a precursor of Mo, Ru or Hf, on a native oxide, or for any precursor on a layer.", "The layer is one packing in a small periodic cell, on an ideal slab, and a missing molecule repeats in every cell. A real layer has a range of gaps, and boundaries and dirt, and can spread aside to make room. A co-reactant can also change it, as by hydrolysing a silane's remaining ligands. So these numbers don't say whether a real film grows. No barrier in a layer has been checked against a measurement.", "Forty cases on layers were searched again, from another seed and with twice the effort. In r²SCAN+rVV10, 76 bound states moved by 0.06 eV on average (5% of the binding), and three were lower by 0.2 to 0.9 eV. 126 reactions' tops moved by 0.15 eV (13% of their mean distance from the gas's level): 12 were lower by 0.2 to 1.3 eV, and 14 higher by 0.2 to 1.0. So the fastest rate at 250 °C moved over a hundredfold on 17 of 75 faces. Both searches share their potentials and their rules for sites, and can miss the same path.", "Outside the rates, energies are electronic ones, extrapolated to no smearing, with no zero-point, thermal or entropy terms and no spin–orbit coupling. They hold for this slab and coverage, and the slab's size wasn't varied for this case.", "These are calculated steps on ideal slabs, and no forecast of whether or where a film grows, even where the methods agree. A rule that we built on such steps called 22 of 50 published cases of selective deposition rightly (44%), where always saying “no selectivity” gets 25."], "on_the_full_layer": {"the_layer_alone": {"room_above_the_roomiest_site_Å": 2.7, "work_function_eV": 3.66, "dipole_e_Å": 1.13}, "binding": {"value": {"quantity": "adsorption energy of the whole precursor, which is negative where it binds", "eV": {"r²SCAN+rVV10": -2.15, "optB88-vdW": -1.89, "rev-vdW-DF2": -1.66}, "agreement": "The slab's 3 methods with dispersion agree on the sign, and span 0.49 eV, or 23% of r²SCAN+rVV10's value."}, "held_by": "bonding of its Cl to the face's W", "shortest_distances_Å": {"its Cl to the face's W": 2.66}, "height_of_its_Mo_above_the_undisturbed_layer's_highest_heavy_atom_Å": 0.2, "bader_charge_of_the_bound_molecule_e": -1.08}, "reactions": [{"sort": "scission of its Mo–Cl bond", "equation": "MoCl₅ → MoCl₄* + Cl*, where the product has changes beyond this equation (1 more Cl parted from the Mo)", "outcome": "DFT converged a saddle, which in the learned potential leads from the whole precursor to the products.", "doubts": ["Some of these results are doubtful; see the notes after them."], "values": [{"quantity": "energy of the saddle, from the layer and the gas apart", "eV": {"r²SCAN+rVV10": -0.97, "optB88-vdW": -0.35, "rev-vdW-DF2": -0.41}, "agreement": "The slab's 3 methods with dispersion agree on the sign, and span 0.62 eV, or 64% of r²SCAN+rVV10's value."}, {"quantity": "barrier, from the bound precursor to the saddle", "eV": {"r²SCAN+rVV10": 1.18, "optB88-vdW": 1.55, "rev-vdW-DF2": 1.25}, "agreement": "The slab's 3 methods with dispersion span 0.37 eV, or 31% of r²SCAN+rVV10's value."}, {"quantity": "that top less the same reaction's on the clean face, each from its own reactants apart, in its own cell and at its own best site, which needn't be the same one", "eV": {"r²SCAN+rVV10": 5.79, "optB88-vdW": 5.65, "rev-vdW-DF2": 5.73}, "agreement": "The slab's 3 methods with dispersion agree on the sign, and span 0.14 eV, or 2% of r²SCAN+rVV10's value."}, {"quantity": "reaction energy with all the products on the surface, from the layer and the gas apart", "eV": {"r²SCAN+rVV10": -2.16, "optB88-vdW": -1.6, "rev-vdW-DF2": -1.71}, "agreement": "The slab's 3 methods with dispersion agree on the sign, and span 0.56 eV, or 26% of r²SCAN+rVV10's value."}], "states": [{"state": "the reaction's top", "energy_eV": -0.97, "lengths_Å": {"Mo133–Cl136": 3.54, "Mo133–W81": 2.63, "Cl136–W64": 2.62}, "height_of_its_Mo_above_the_undisturbed_layer's_highest_heavy_atom_Å": -2.1, "bonded_neighbours_Å": {"W64": "Cl136 2.62, 10 W at 2.70 to 3.21, Mo133 2.88", "W81": "Cl137 2.56, Mo133 2.63, 10 W at 2.69 to 3.19", "Mo133": "Cl134 2.41, Cl138 2.42, Cl135 2.43, Cl137 2.52, W81 2.63, W64 2.88, W82 3.03", "Cl136": "W69 2.37, W64 2.62, W68 2.81"}, "bader_charges_e": {"W64": 0.13, "W81": 0.14, "Mo133": 1.13, "Cl136": -0.59}, "moments_muB": {"cell": 1.56, "W64": -0.07, "W81": -0.1, "Mo133": 1.62, "Cl136": 0.02}, "work_function_eV": 4.55, "dipole_e_Å": 0.41}, {"state": "the products on the surface", "energy_eV": -2.16, "lengths_Å": {"Mo133–Cl136": 3.9, "Mo133–W81": 2.81, "Cl136–W64": 3.04}, "height_of_its_Mo_above_the_undisturbed_layer's_highest_heavy_atom_Å": -2.5, "bonded_neighbours_Å": {"W64": "Mo133 2.60, 10 W at 2.63 to 3.18", "W81": "Cl137 2.41, 10 W at 2.63 to 3.24, Mo133 2.81", "Mo133": "Cl135 2.38, Cl134 2.42, Cl138 2.56, W82 2.55, W64 2.60, W81 2.81, W65 3.13", "Cl136": "W69 2.37, W68 2.51"}, "bader_charges_e": {"W64": 0.1, "W81": 0.27, "Mo133": 0.88, "Cl136": -0.56}, "work_function_eV": 4.45, "dipole_e_Å": 0.49}], "notes_on_the_results": {"doubts": ["Its own way in had a hump, which isn't counted, since in the learned potential another pose gets to the face more easily. No path between the two was searched.", "The search moved inhibitors by up to 3.2 Å across the face, and the energies include that. No barrier to those moves was calculated, so the layer may block more than this shows.", "Bonds that the equation doesn't show have changed in the products on the surface (Mo133–Cl137 parted), and its energy includes that."]}}, {"sort": "an attack at the O that anchors the inhibitor, with a ligand going to the face's W", "equation": "[C₆H₅O]* + MoCl₅ → Cl* + [C₆H₅O]MoCl₄*", "outcome": "DFT converged a saddle, which in the learned potential leads from the whole precursor to the products. On the way in between the inhibitors, the potential found no hump that lay above both its own top of the reaction and a level 1.1 eV under the gas. That top lies below the bound precursor, so no barrier from there was found.", "values": [{"quantity": "energy of the saddle, from the layer and the gas apart", "eV": {"r²SCAN+rVV10": -2.22, "optB88-vdW": -1.97, "rev-vdW-DF2": -1.64}, "agreement": "The slab's 3 methods with dispersion agree on the sign, and span 0.58 eV, or 26% of r²SCAN+rVV10's value."}, {"quantity": "reaction energy with all the products on the surface, from the layer and the gas apart", "eV": {"r²SCAN+rVV10": -3.68, "optB88-vdW": -3.38, "rev-vdW-DF2": -3.1}, "agreement": "The slab's 3 methods with dispersion agree on the sign, and span 0.58 eV, or 16% of r²SCAN+rVV10's value."}], "states": [{"state": "the reaction's top", "energy_eV": -2.22, "lengths_Å": {"Mo133–O121": 2.83, "Mo133–Cl134": 2.62, "Cl134–W82": 3.18}, "height_of_its_Mo_above_the_undisturbed_layer's_highest_heavy_atom_Å": -0.4, "bonded_neighbours_Å": {"W82": "10 W at 2.63 to 3.17", "O121": "C122 1.40, W80 2.02", "Mo133": "Cl137 2.30, Cl138 2.31, Cl136 2.32, Cl135 2.59, Cl134 2.62", "Cl134": "W81 2.45, Mo133 2.62"}, "bader_charges_e": {"W82": 0.08, "O121": -1.21, "Mo133": 1.68, "Cl134": -0.65}, "moments_muB": {"cell": 2.72, "W82": 0.0, "O121": 0.01, "Mo133": 2.23, "Cl134": 0.04}, "work_function_eV": 5.37, "dipole_e_Å": -0.26}, {"state": "the products on the surface", "energy_eV": -3.68, "lengths_Å": {"Mo133–O121": 1.93, "Mo133–Cl134": 4.0, "Cl134–W82": 2.73}, "height_of_its_Mo_above_the_undisturbed_layer's_highest_heavy_atom_Å": -0.5, "bonded_neighbours_Å": {"W82": "10 W at 2.65 to 3.15, Cl134 2.73", "O121": "C122 1.35, Mo133 1.93", "Mo133": "O121 1.93, Cl138 2.32, Cl137 2.32, Cl136 2.53, Cl135 2.63", "Cl134": "W81 2.45, W82 2.73, W64 2.75"}, "bader_charges_e": {"W82": 0.14, "O121": -1.14, "Mo133": 1.73, "Cl134": -0.65}, "moments_muB": {"cell": 2.72, "W82": 0.0, "O121": 0.08, "Mo133": 2.22, "Cl134": 0.0}, "work_function_eV": 5.08, "dipole_e_Å": -0.03}], "positions_Å": {"the reaction's top": "W76 -2.69 1.64 12.75; W80 0.01 -0.03 12.99; W81 -0.23 2.68 12.66; W82 -0.41 5.47 12.58; O121 -0.01 -0.15 15.00; C122 0.14 -1.00 16.10; Mo133 -0.90 1.90 16.74; Cl134 0.23 3.44 14.94; Cl135 -2.88 1.26 15.19; Cl136 1.17 2.04 17.77; Cl137 -1.69 3.87 17.64; Cl138 -1.97 0.64 18.34"}}, {"sort": "the reaction of a pose as DFT relaxed it", "equation": "MoCl₅ → its products* (Mo–Cl parted)", "outcome": "A pose that the learned potential had reached from the gas, with springs keeping the precursor whole, reacted as DFT relaxed it. No barrier before that pose was searched for.", "doubts": ["Some of these results are doubtful; see the notes after them."], "values": [{"quantity": "reaction energy with all the products on the surface, from the layer and the gas apart", "eV": {"r²SCAN+rVV10": -2.54, "optB88-vdW": -2.31, "rev-vdW-DF2": -2.08}, "agreement": "The slab's 3 methods with dispersion agree on the sign, and span 0.46 eV, or 18% of r²SCAN+rVV10's value."}], "states": [{"state": "the products on the surface", "energy_eV": -2.54, "height_of_its_Mo_above_the_undisturbed_layer's_highest_heavy_atom_Å": 1.1, "bonded_neighbours_Å": {"Mo133": "Cl136 2.25, Cl138 2.25, Cl137 2.26, Cl134 2.28"}, "bader_charges_e": {"Mo133": 1.8}, "moments_muB": {"cell": 2.19, "Mo133": 1.7}, "work_function_eV": 4.48, "dipole_e_Å": 0.46}], "notes_on_the_results": {"doubts": ["Its product is a neutral MoCl₄ with no bond to the face or the layer, which could desorb. That wasn't calculated, so its rate isn't that of anything's staying, and leaves out any escape before that product falls back."]}}], "rates": {"celsius": [250, 400, 550], "gas_pressure_Pa": 10, "log10_collisions_with_a_site_per_second": [4.1, 4.1, 4.0], "the_whole_molecule": {"vibrations": "estimated", "entropy_of_adsorption_J_per_mol_K_at_400_C_and_1_bar": -207, "desorption": {"log10_prefactor_per_second_at_400_C": 18.7, "arrhenius_activation_energy_eV_at_400_C": {"r²SCAN+rVV10": 2.07, "rev-vdW-DF2": 1.58, "optB88-vdW": 1.81}, "log10_rate_constant_per_second": {"r²SCAN+rVV10": [-1.3, 3.2, 6.0], "rev-vdW-DF2": [3.4, 6.8, 9.0], "optB88-vdW": [1.2, 5.1, 7.6], "spread": [4.7, 3.6, 3.0]}}, "log10_share_of_sites_taken_if_it_did_not_react": {"r²SCAN+rVV10": [0.0, 0.0, -1.9], "rev-vdW-DF2": [-0.1, -2.7, -4.9], "optB88-vdW": [0.0, -1.1, -3.5], "spread": [0.1, 2.7, 3.0]}}, "reactions": [{"equation": "MoCl₅ → MoCl₄* + Cl*, where the product has changes beyond this equation (1 more Cl parted from the Mo)", "note": "By r²SCAN+rVV10 at 250 °C its product mostly falls back, so its rate rests on the assumed further step, and would be higher if that is quicker.", "vibrations": "from the clean face and estimated", "over_its_transition_state_from_the_bound_molecule": {"log10_prefactor_per_second_at_400_C": 13.2, "log10_rate_constant_per_second": {"r²SCAN+rVV10": [1.3, 3.9, 5.6], "rev-vdW-DF2": [0.6, 3.4, 5.2], "optB88-vdW": [-2.3, 1.2, 3.4], "spread": [3.6, 2.7, 2.2]}}, "log10_rate_per_site_per_second_if_it_were_the_only_reaction": {"r²SCAN+rVV10": [0.4, 0.5, -1.3], "rev-vdW-DF2": [0.4, -1.8, -4.0], "optB88-vdW": [-2.7, -2.7, -4.7], "spread": [3.1, 3.2, 3.4]}}, {"equation": "[C₆H₅O]* + MoCl₅ → Cl* + [C₆H₅O]MoCl₄*, where the inhibitor's group is in square brackets", "vibrations": "estimated", "over_its_transition_state_from_the_bound_molecule": {"log10_rate_constant_per_second": {"r²SCAN+rVV10": ["at once", "at once", "at once"], "rev-vdW-DF2": [12.4, 12.6, 12.7], "optB88-vdW": ["at once", "at once", "at once"]}}, "log10_reverse_rate_constant_per_second": {"r²SCAN+rVV10": [-1.8, 1.3, 3.3], "rev-vdW-DF2": [-1.9, 1.3, 3.3], "optB88-vdW": [-1.3, 1.7, 3.6], "spread": [0.6, 0.4, 0.3]}, "log10_chance_that_a_colliding_molecule_reacts_before_it_leaves": {"r²SCAN+rVV10": [0.0, 0.0, 0.0], "rev-vdW-DF2": [0.0, 0.0, -0.1], "optB88-vdW": [0.0, 0.0, 0.0], "spread": [0.0, 0.0, 0.1]}, "log10_rate_per_site_per_second_if_it_were_the_only_reaction": {"r²SCAN+rVV10": [4.1, 4.1, 4.0], "rev-vdW-DF2": [4.1, 4.1, 3.9], "optB88-vdW": [4.1, 4.1, 4.0], "spread": [0.0, 0.0, 0.1]}}, {"equation": "MoCl₅ → its products* (Mo–Cl parted)", "note": "No barrier was found on the path to its product. By r²SCAN+rVV10 at 550 °C its product mostly falls back, so its rate rests on the assumed further step, and would be higher if that is quicker.", "vibrations": "estimated", "log10_rate_per_site_per_second_if_it_were_the_only_reaction": {"r²SCAN+rVV10": [4.1, 3.9, 1.1], "rev-vdW-DF2": [4.1, 0.9, -1.8], "optB88-vdW": [4.1, 2.6, -0.4], "spread": [0.0, 3.0, 2.9]}}]}}, "on_the_layer_with_one_molecule_missing": {"the_layer_alone": {"room_above_the_roomiest_site_Å": 3.7, "work_function_eV": 3.87, "dipole_e_Å": 0.96}, "binding": {"value": {"quantity": "adsorption energy of the whole precursor, which is negative where it binds", "eV": {"r²SCAN+rVV10": -4.59, "optB88-vdW": -4.05, "rev-vdW-DF2": -4.12}, "agreement": "The slab's 3 methods with dispersion agree on the sign, and span 0.54 eV, or 12% of r²SCAN+rVV10's value."}, "held_by": "bonding of its Mo to the face's W and bonding of its Cl to the face's W", "shortest_distances_Å": {"its Cl to the face's W": 2.41, "its Mo to the face's W": 2.75}, "height_of_its_Mo_above_the_undisturbed_layer's_highest_heavy_atom_Å": 0.3, "bader_charge_of_the_bound_molecule_e": -1.63}, "reactions": [{"sort": "scission of its Mo–Cl bond", "equation": "MoCl₅ → MoCl₄* + Cl*", "outcome": "DFT converged a saddle, which in the learned potential leads from the whole precursor to the products. On the way in between the inhibitors, the potential found no hump that lay above both its own top of the reaction and a level 1.1 eV under the gas.", "values": [{"quantity": "energy of the saddle, from the layer and the gas apart", "eV": {"r²SCAN+rVV10": -4.46, "optB88-vdW": -3.94, "rev-vdW-DF2": -3.99}, "agreement": "The slab's 3 methods with dispersion agree on the sign, and span 0.52 eV, or 12% of r²SCAN+rVV10's value."}, {"quantity": "barrier, from the bound precursor to the saddle", "eV": {"r²SCAN+rVV10": 0.13, "optB88-vdW": 0.11, "rev-vdW-DF2": 0.13}, "agreement": "The slab's 3 methods with dispersion span 0.02 eV, or 15% of r²SCAN+rVV10's value."}, {"quantity": "that top less the same reaction's on the clean face, each from its own reactants apart, in its own cell and at its own best site, which needn't be the same one", "eV": {"r²SCAN+rVV10": 2.3, "optB88-vdW": 2.06, "rev-vdW-DF2": 2.14}, "agreement": "The slab's 3 methods with dispersion agree on the sign, and span 0.24 eV, or 10% of r²SCAN+rVV10's value."}, {"quantity": "reaction energy with all the products on the surface, from the layer and the gas apart", "eV": {"r²SCAN+rVV10": -5.34, "optB88-vdW": -4.68, "rev-vdW-DF2": -4.79}, "agreement": "The slab's 3 methods with dispersion agree on the sign, and span 0.66 eV, or 12% of r²SCAN+rVV10's value."}], "states": [{"state": "the reaction's top", "energy_eV": -4.46, "lengths_Å": {"Mo121–Cl122": 2.93, "Mo121–W81": 3.21, "Cl122–W81": 2.4}, "height_of_its_Mo_above_the_undisturbed_layer's_highest_heavy_atom_Å": 0.2, "bonded_neighbours_Å": {"W81": "Cl122 2.40, 10 W at 2.65 to 3.22, Mo121 3.21", "Mo121": "Cl124 2.35, Cl123 2.38, Cl126 2.49, Cl125 2.49, Cl122 2.93, W76 2.73, W80 2.98, W81 3.21, W75 3.32", "Cl122": "W81 2.40, Mo121 2.93"}, "bader_charges_e": {"W81": 0.28, "Mo121": 1.21, "Cl122": -0.61}, "moments_muB": {"cell": 1.18, "W81": 0.02, "Mo121": 1.03, "Cl122": 0.01}, "work_function_eV": 5.03, "dipole_e_Å": 0.01}, {"state": "the products on the surface", "energy_eV": -5.34, "lengths_Å": {"Mo121–Cl122": 4.03, "Mo121–W81": 3.25, "Cl122–W81": 2.42}, "height_of_its_Mo_above_the_undisturbed_layer's_highest_heavy_atom_Å": 0.0, "bonded_neighbours_Å": {"W81": "Cl122 2.42, 10 W at 2.61 to 3.25, Mo121 3.25", "Mo121": "Cl123 2.38, Cl126 2.43, Cl124 2.46, Cl125 2.46, W76 2.72, W80 2.73, W75 2.98, W81 3.25", "Cl122": "W81 2.42, W82 2.55, W64 2.60"}, "bader_charges_e": {"W81": 0.25, "Mo121": 1.09, "Cl122": -0.63}, "moments_muB": {"cell": 1.65, "W81": 0.02, "Mo121": 1.26, "Cl122": 0.0}, "work_function_eV": 4.99, "dipole_e_Å": 0.05}]}, {"sort": "the reaction of a pose as DFT relaxed it", "equation": "MoCl₅ → its products* (Mo–Cl parted)", "outcome": "A pose that the learned potential had reached from the gas, with springs keeping the precursor whole, reacted as DFT relaxed it. No barrier before that pose was searched for.", "values": [{"quantity": "reaction energy with all the products on the surface, from the layer and the gas apart", "eV": {"r²SCAN+rVV10": -4.79, "optB88-vdW": -4.25, "rev-vdW-DF2": -4.36}, "agreement": "The slab's 3 methods with dispersion agree on the sign, and span 0.54 eV, or 11% of r²SCAN+rVV10's value."}], "states": [{"state": "the products on the surface", "energy_eV": -4.79, "height_of_its_Mo_above_the_undisturbed_layer's_highest_heavy_atom_Å": 0.1, "bonded_neighbours_Å": {"Mo121": "Cl123 2.36, Cl126 2.42, Cl124 2.46, Cl125 2.46, W76 2.80, W80 2.84, W81 2.90, W75 3.42"}, "bader_charges_e": {"Mo121": 1.04}, "moments_muB": {"cell": 0.69, "Mo121": 0.71}, "work_function_eV": 4.75, "dipole_e_Å": 0.24}], "positions_Å": {"the products on the surface": "W64 2.28 3.83 12.60; W72 -5.22 0.53 12.58; W75 -2.53 -1.10 12.68; W76 -2.68 1.70 12.66; W79 0.21 -2.72 12.62; W80 0.05 0.00 12.72; W81 -0.25 2.63 12.77; W82 -0.37 5.45 12.61; Mo121 -1.26 1.07 14.99; Cl122 0.46 4.08 14.58; Cl123 0.43 1.66 16.53; Cl124 -3.60 0.42 14.57; Cl125 -0.06 -1.08 14.99; Cl126 -2.54 2.02 16.81"}}], "not_searched": ["No further reaction was searched, since in the learned potential the precursor reacts freely with the face itself."], "note_on_the_rates": "The bound precursor hardly leaves at these temperatures, so its metal is taken up however slowly it then reacts.", "rates": {"celsius": [250, 400, 550], "gas_pressure_Pa": 10, "log10_collisions_with_a_site_per_second": [4.1, 4.1, 4.0], "the_whole_molecule": {"vibrations": "estimated", "entropy_of_adsorption_J_per_mol_K_at_400_C_and_1_bar": -207, "desorption": {"log10_prefactor_per_second_at_400_C": 18.7, "arrhenius_activation_energy_eV_at_400_C": {"r²SCAN+rVV10": 4.51, "rev-vdW-DF2": 4.04, "optB88-vdW": 3.97}, "log10_rate_constant_per_second": {"r²SCAN+rVV10": [-24.8, -15.1, -9.0], "rev-vdW-DF2": [-20.3, -11.6, -6.1], "optB88-vdW": [-19.6, -11.1, -5.7], "spread": [5.2, 4.0, 3.3]}}, "log10_share_of_sites_taken_if_it_did_not_react": {"r²SCAN+rVV10": [0.0, 0.0, 0.0], "rev-vdW-DF2": [0.0, 0.0, 0.0], "optB88-vdW": [0.0, 0.0, 0.0], "spread": [0.0, 0.0, 0.0]}}, "reactions": [{"equation": "MoCl₅ → MoCl₄* + Cl*", "vibrations": "from the clean face and estimated", "over_its_transition_state_from_the_bound_molecule": {"log10_prefactor_per_second_at_400_C": 13.2, "log10_rate_constant_per_second": {"r²SCAN+rVV10": [11.4, 11.8, 12.0], "rev-vdW-DF2": [11.4, 11.8, 12.1], "optB88-vdW": [11.6, 11.9, 12.2], "spread": [0.2, 0.1, 0.2]}}, "log10_rate_per_site_per_second_if_it_were_the_only_reaction": {"r²SCAN+rVV10": [4.1, 4.1, 4.0], "rev-vdW-DF2": [4.1, 4.1, 4.0], "optB88-vdW": [4.1, 4.1, 3.9], "spread": [0.0, 0.0, 0.1]}}, {"equation": "MoCl₅ → its products* (Mo–Cl parted)", "note": "No barrier was found on the path to its product, so its rate is an upper limit.", "vibrations": "estimated", "log10_chance_that_a_colliding_molecule_reacts_before_it_leaves": {"r²SCAN+rVV10": [0.0, 0.0, 0.0], "rev-vdW-DF2": [0.0, 0.0, 0.0], "optB88-vdW": [0.0, 0.0, 0.0], "spread": [0.0, 0.0, 0.0]}, "log10_rate_per_site_per_second_if_it_were_the_only_reaction": {"r²SCAN+rVV10": [4.1, 4.1, 4.0], "rev-vdW-DF2": [4.1, 4.1, 4.0], "optB88-vdW": [4.1, 4.1, 4.0], "spread": [0.0, 0.0, 0.0]}}]}}, "run_times": ["annealing of the layer with the learned potential PET-MAD and D3(BJ), 2 runs (120 to 132 atoms): 299 to 388 s each on 16 vCPUs (AMD EPYC, Intel Xeon).", "search for the precursor's poses on the layer with the learned potential PET-MAD and D3(BJ), 2 runs (126 to 138 atoms): 452 to 709 s each on 16 vCPUs (AMD EPYC, Intel Xeon).", "search for the precursor's reaction in the layer with the learned potential PET-MAD and D3(BJ), 3 runs (126 to 138 atoms): 1,900 to 2,594 s each on 16 vCPUs (AMD EPYC, Intel Xeon).", "r²SCAN+rVV10 relaxation of a molecule in the DFT code, with the learned potential PET-MAD choosing the steps (6 atoms): 104 s on 8 vCPUs (AMD EPYC).", "r²SCAN+rVV10 single point of a molecule in the DFT code, with a search for lower electronic states (6 atoms): 59 s on 8 vCPUs (AMD EPYC).", "r²SCAN+rVV10 relaxation, with the learned potential PET-MAD choosing the steps, 10 runs (126 to 138 atoms): 491 to 1,346 s each on 32 vCPUs (AMD EPYC, Intel Xeon).", "anneals by molecular dynamics, and relaxations with a learned potential, and not DFT, 7 runs (126 to 138 atoms): 107 to 177 s each on one shared H100.", "r²SCAN+rVV10 single point, with a search for lower electronic states, 10 runs (126 to 138 atoms): 304 to 1,358 s each on 32 vCPUs (AMD EPYC, Intel Xeon).", "r²SCAN+rVV10 relaxation, with the learned potential PET-MAD choosing the steps, 3 runs (120 to 132 atoms): 62 to 1,002 s each on 16 vCPUs (AMD EPYC).", "r²SCAN+rVV10 single point, with a search for lower electronic states, 2 runs (120 to 132 atoms): 1,101 to 1,320 s each on 16 vCPUs (AMD EPYC).", "r²SCAN+rVV10 search for a saddle in the DFT code, with the learned potential PET-MAD choosing the steps, 4 runs (126 to 138 atoms): 503 to 3,476 s each on 32 vCPUs (AMD EPYC, Intel Xeon).", "rev-vdW-DF2 single point, with a search for lower electronic states, 3 runs (120 to 138 atoms): 613 to 3,211 s each on 16 vCPUs (AMD EPYC, Intel Xeon).", "optB88-vdW single point, with a search for lower electronic states, 3 runs (120 to 138 atoms): 560 to 2,074 s each on 16 vCPUs (AMD EPYC, Intel Xeon).", "rev-vdW-DF2 single point of a molecule in the DFT code, with a search for lower electronic states (6 atoms): 35 s on 8 vCPUs (AMD EPYC).", "optB88-vdW single point of a molecule in the DFT code, with a search for lower electronic states (6 atoms): 36 s on 8 vCPUs (AMD EPYC).", "rev-vdW-DF2 single point, with a search for lower electronic states, 9 runs (126 to 138 atoms): 238 to 829 s each on 32 vCPUs (AMD EPYC, Intel Xeon).", "optB88-vdW single point, with a search for lower electronic states, 9 runs (126 to 138 atoms): 223 to 420 s each on 32 vCPUs (AMD EPYC, Intel Xeon)."]}